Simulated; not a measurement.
{"formula": "LaYRu2Ga2", "space_group": "P-3m1", "property": "Mössbauer parameters", "of": {"nucleus": "99Ru"}, "method": {"name": "r²SCAN", "program": "dft", "known_error": "In our tests its isomer shifts missed 11 measured ones by 0.06 mm/s on average, of a range of 1.9."}, "notes": ["The parameters are for atoms at rest. Velocities are for the γ ray of 89.4 keV. The coupling is eQVzz, for the excited level's tabulated quadrupole moment Q of +231 mb (Stone, IAEA, INDC(NDS)-0833, 2021).", "The isomer shift is against Ru metal, from the density at the nucleus by a straight line that is fitted to the measured shifts of 11 sites. Four of those are complex ions, which we calculated in salts of our own choice. We haven't compared this nucleus's calculated couplings with measured ones."], "values": {"sites": {"Ru": {"isomer_shift_mm_per_s": -0.09, "quadrupole_coupling_mm_per_s": 0.6, "Vzz_1e21_V_per_m2": 7.76, "asymmetry": 0, "Vzz_axis": "along c"}}}, "structure": {"cell": {"a": 4.289, "c": 7.882}, "sites": [["La", "1a", 0, 0, 0], ["Y", "1b", 0, 0, 0.5], ["Ru", "2d", "1/3", "2/3", 0.2645], ["Ga", "2d", "1/3", "2/3", 0.7263]], "relaxed_in": "r²SCAN", "starting_structure": "a calculated one from the Alexandria database"}, "ground_state": {"method": "r²SCAN", "program": "dft", "energy_above_hull_meV_per_atom": 116, "magnetic_order": "none"}, "notes_on_the_results": {"notes": ["By Löwdin's projections, Ru's d orbitals hold 7.59 electrons, and dxy + dx²−y² − (dxz + dyz)/2 − dz² is −0.15, with z along the axis of Vzz. These counts move charge from anions to cations, so they compare only between sites with like neighbours, and to about 0.03 electron. A positive imbalance makes Vzz more positive, but uneven p orbitals, which aren't counted, often outweigh it."]}, "run_times": {"this_property": ["r²SCAN single point with electric field gradients (6 atoms, 3,600 k-points): 19 s on 16 vCPUs (Intel Xeon).", "r²SCAN single point with electric field gradients (6 atoms, 1,800 k-points): 40 s on 4 vCPUs (Intel Xeon).", "r²SCAN single point (6 atoms, 972 k-points): 35 s on 4 vCPUs (Intel Xeon).", "Together these used 10 vCPU-minutes."]}}